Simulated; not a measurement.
{"material": "ScGe", "space_group": "Cmcm (63)", "method": "Plane-wave PAW DFT in our DFT code, on a perfect, fully ordered crystal, which may really be disordered, or stable only at another pressure or temperature. The main method, r²SCAN, relaxed it at 0 K within its space group, and searched its primitive cell for a lower electronic or magnetic state. Its Fermi surface is in r²SCAN, PBEsol, LAK (the meta-GGA of Lebeda, Aschebrock and Kümmel), HSE06 and r²SCAN with spin–orbit coupling, all from that structure and any moments, with no further search. Spin–orbit coupling is left out unless it's named. The interpolated bands were cut into sheets at a row of energies, for a thermal mean at 295 K, and Chambers's formula was summed over the electrons' semiclassical orbits on them, without magnetic breakdown. Except in any section on phonons, the scattering isn't calculated. Every state is assumed to have either the same mean free path λ or the same relaxation time, whose size then cancels from the weak-field Hall coefficient.", "definitions": "The Hall tensor R is that of E = (R B) × J, and is negative for electrons. Its mean is a third of its trace. The Hall density is 1/|eR|, from that mean, and counts the carriers only for a single round pocket. ρλ is the resistivity times an equal path, and its mean is that of the mean conductivity. The Hall mobility is the size of the mean R over the mean resistivity, so in an anisotropic metal it mixes directions. It's left out where the anisotropy is extreme, or puts it above the mobility for every choice of axes. The ballistic conductance is per area of the named plane. x lies along a, y in the plane of a and b, and z at right angles to both.", "tests": "Our tests, as shares of a Hall tensor's largest component (or of 0.5e-10 m³/C, if that is more), for assumed scattering: in the main method, finer meshes and sheets moved about 4,000 metals' tensors at 0 K by a median 0.3%, about one in 100 by over 10%, and the worst by 56%. Our own sum over the triangles stands in for the orbits where the usual sheets failed, where ρλ differs over tenfold between directions, or where the tensors at 0 and 295 K lie very far apart. In PBEsol, VASP with BoltzTraP2 repeated 131 cells of up to 8 atoms within a median 2.5% for equal paths and 5% for equal times, though a tenth were over about 20% off, and the worst 73%. The finer settings moved the mean transverse magnetoresistance at 100 T nm by a median 0.3% of itself and up to 20%, where it's over 0.001%. HSE06's k-mesh is twice as coarse as the others', and neither it nor the phonons' meshes were tested.", "lab_check": "Our Hall coefficients missed their lab check, which was fixed beforehand for equal paths. In 15 nonmagnetic compounds at room temperature, two of them silicides and none an aluminide, the main method's differed from the measured ones by a median 59%, with one sign wrong, and 5 of 14 elements' signs were wrong too. For equal times the compounds' differed by 57%, with no sign wrong. With the phonons' own scattering they differed by 39%, with no sign wrong, in the 14 that gave a value. Most of the measurements are of films or were read off figures, and three doubtful ones were left out. Other studies of three of our worst misses, which we looked for only afterwards, differ from those used by up to tenfold and lie nearer to ours, so these figures may overstate our errors up to twofold.", "series": ["The Ge–Sc system: Hall coefficients", "Crystals in Cmcm with 2 Ge and 2 X in the primitive cell: Hall coefficients"], "doubts": ["Some of these results are doubtful; see the notes after them."], "with_the_phonons'_scattering": {"method": "The linearised Boltzmann equation was solved at 295 K, at each functional's own 0 K lattice and without spin–orbit coupling, with harmonic phonons and their couplings from density-functional perturbation theory. It leaves out thermal expansion, anharmonicity, defects and all other scattering. The mean free path is ρλ over the resistivity, averaged over three axes.", "by_method": {"r²SCAN": {"Hall_coefficient_1e-10_m3_C": {"field along a": -0.525, "field along b": 4.67, "field along c": 10.7, "mean": 4.96}, "resistivity_uohm_cm": {"along a": 61.4, "along b": 32.7, "along c": 11.0, "mean": 21.8}, "mean_free_path_nm": 7.97, "Hall_mobility_cm2_V_s": 23.0, "cell_lengths_A": [4.012, 10.084, 3.768]}, "PBEsol": {"Hall_coefficient_1e-10_m3_C": {"field along a": -0.466, "field along b": 3.87, "field along c": 11.9, "mean": 5.08}, "resistivity_uohm_cm": {"along a": 55.3, "along b": 29.5, "along c": 9.93, "mean": 19.7}, "mean_free_path_nm": 8.54, "Hall_mobility_cm2_V_s": 26.0, "cell_lengths_A": [3.977, 10.001, 3.737]}, "RPBE": {"Hall_coefficient_1e-10_m3_C": {"field along a": -0.696, "field along b": 4.4, "field along c": 12.0, "mean": 5.25}, "resistivity_uohm_cm": {"along a": 65.7, "along b": 35.3, "along c": 11.9, "mean": 23.5}, "mean_free_path_nm": 7.48, "Hall_mobility_cm2_V_s": 22.0, "cell_lengths_A": [4.066, 10.226, 3.82]}}, "the_resistivity's_lab_check": "This method missed its lab check. At room temperature the main method differed from the measured phonon-limited resistivities of 10 compounds by a factor of 1.6 on average (7 too low). Studies of one compound can differ by 70%. It differed from 16 less certain values, most of which include defects' resistance, by a factor of 1.9 on average (15 too low)."}, "Hall_coefficient_at_295_K_for_assumed_scattering_1e-10_m3_C": {"r²SCAN": {"equal_mean_free_paths": {"field along a": -0.617, "field along b": 1.86, "field along c": 6.59, "mean": 2.61}, "equal_relaxation_times": {"field along a": -0.628, "field along b": 4.88, "field along c": 9.8, "mean": 4.69}}, "PBEsol": {"equal_mean_free_paths": {"field along a": -0.651, "field along b": 1.63, "field along c": 7.72, "mean": 2.9}, "equal_relaxation_times": {"field along a": -0.635, "field along b": 4.48, "field along c": 10.7, "mean": 4.85}}, "LAK": {"equal_mean_free_paths": {"field along a": -0.623, "field along b": 1.77, "field along c": 7.23, "mean": 2.79}, "equal_relaxation_times": {"field along a": -0.559, "field along b": 4.51, "field along c": 10.3, "mean": 4.76}}, "HSE06": {"equal_mean_free_paths": {"field along a": -0.656, "field along b": 1.76, "field along c": 6.71, "mean": 2.6}, "equal_relaxation_times": {"field along a": -0.652, "field along b": 4.39, "field along c": 9.94, "mean": 4.56}}, "r²SCAN with spin–orbit coupling": {"equal_mean_free_paths": {"field along a": -0.668, "field along b": 1.78, "field along c": 6.71, "mean": 2.6}, "equal_relaxation_times": {"field along a": -0.686, "field along b": 4.72, "field along c": 9.75, "mean": 4.59}}}, "its_mean_for_equal_paths": {"sign": "All 5 methods with a value have it positive, though they share that assumption.", "range_across_methods_1e-10_m3_C": 0.3, "as_percent_of_their_mean_size": 11.0}, "from_that_mean": {"r²SCAN": {"sign": "as of holes", "Hall_density_1e22_per_cm3": 2.39, "Hall_density_per_atom": 0.455, "Hall_mobility_for_each_nm_of_path_cm2_V_s": 1.65}, "PBEsol": {"sign": "as of holes", "Hall_density_1e22_per_cm3": 2.15, "Hall_density_per_atom": 0.411, "Hall_mobility_for_each_nm_of_path_cm2_V_s": 1.84}, "LAK": {"sign": "as of holes", "Hall_density_1e22_per_cm3": 2.24, "Hall_density_per_atom": 0.426, "Hall_mobility_for_each_nm_of_path_cm2_V_s": 1.77}, "HSE06": {"sign": "as of holes", "Hall_density_1e22_per_cm3": 2.4, "Hall_density_per_atom": 0.457, "Hall_mobility_for_each_nm_of_path_cm2_V_s": 1.64}, "r²SCAN with spin–orbit coupling": {"sign": "as of holes", "Hall_density_1e22_per_cm3": 2.4, "Hall_density_per_atom": 0.457, "Hall_mobility_for_each_nm_of_path_cm2_V_s": 1.64}}, "by_band_in_r²SCAN_for_equal_paths": {"about": "The bands near the Fermi level, upwards in energy, but for those with next to no part. Two that a screw axis sticks together on a face of the zone count as one.", "bands": [{"percent_of_the_conductivity": 0.2, "part_of_the_mean_Hall_coefficient_1e-10_m3_C": 0.375}, {"percent_of_the_conductivity": 99.8, "part_of_the_mean_Hall_coefficient_1e-10_m3_C": 2.24}]}, "magnetoresistance": {"about": "The rise of the resistivity in a field, in % and to no finer than 0.001, for equal paths. It depends only on the field times the path. A mean is over fields and currents along x, y and z. These values have no lab check.", "transverse_mean": {"r²SCAN": {"100 T nm": 0.58, "1000 T nm": 26.0}, "PBEsol": {"100 T nm": 0.54, "1000 T nm": 26.0}, "LAK": {"100 T nm": 0.54, "1000 T nm": 26.0}, "HSE06": {"100 T nm": 0.58, "1000 T nm": 26.0}, "r²SCAN with spin–orbit coupling": {"100 T nm": 0.67, "1000 T nm": 27.0}}, "longitudinal_mean": {"r²SCAN": {"100 T nm": 0.32, "1000 T nm": 14.0}, "PBEsol": {"100 T nm": 0.3, "1000 T nm": 14.0}, "LAK": {"100 T nm": 0.31, "1000 T nm": 14.0}, "HSE06": {"100 T nm": 0.33, "1000 T nm": 14.0}, "r²SCAN with spin–orbit coupling": {"100 T nm": 0.31, "1000 T nm": 13.0}}, "in_r²SCAN_at_100_T_nm": {"field along x": {"current along x": 0.63, "current along y": 0.71, "current along z": 0.073}, "field along y": {"current along x": 1.6, "current along y": 0.26, "current along z": 0.11}, "field along z": {"current along x": 0.68, "current along y": 0.34, "current along z": 0.061}}}, "Fermi_surface": {"r²SCAN": {"rho_lambda_1e-16_ohm_m2": {"along a": 50.4, "along b": 29.5, "along c": 7.39, "mean": 15.9}, "mean_speed_1e5_m_s": 5.13, "ballistic_conductance_1e15_S_m2": {"(001)": 0.78, "(100)": 0.231, "(010)": 0.316, "(110)": 0.253, "(101)": 0.58, "(011)": 0.733, "(111)": 0.563}}, "PBEsol": {"rho_lambda_1e-16_ohm_m2": {"along a": 49.4, "along b": 28.8, "along c": 7.37, "mean": 15.7}, "mean_speed_1e5_m_s": 4.74, "ballistic_conductance_1e15_S_m2": {"(001)": 0.783, "(100)": 0.232, "(010)": 0.322, "(110)": 0.254, "(101)": 0.584, "(011)": 0.736, "(111)": 0.567}}, "LAK": {"rho_lambda_1e-16_ohm_m2": {"along a": 51.0, "along b": 28.9, "along c": 7.38, "mean": 15.8}, "mean_speed_1e5_m_s": 5.42, "ballistic_conductance_1e15_S_m2": {"(001)": 0.781, "(100)": 0.226, "(010)": 0.32, "(110)": 0.249, "(101)": 0.582, "(011)": 0.734, "(111)": 0.565}}, "HSE06": {"rho_lambda_1e-16_ohm_m2": {"along a": 52.8, "along b": 29.4, "along c": 7.38, "mean": 15.9}, "mean_speed_1e5_m_s": 6.23, "ballistic_conductance_1e15_S_m2": {"(001)": 0.78, "(100)": 0.222, "(010)": 0.316, "(110)": 0.246, "(101)": 0.58, "(011)": 0.733, "(111)": 0.562}}, "r²SCAN with spin–orbit coupling": {"rho_lambda_1e-16_ohm_m2": {"along a": 50.3, "along b": 29.4, "along c": 7.41, "mean": 15.9}, "mean_speed_1e5_m_s": 5.12, "ballistic_conductance_1e15_S_m2": {"(001)": 0.777, "(100)": 0.231, "(010)": 0.316, "(110)": 0.253, "(101)": 0.579, "(011)": 0.731, "(111)": 0.562}}}, "at_0_K": {"Hall_coefficient_1e-10_m3_C": {"r²SCAN": {"equal_mean_free_paths": {"field along a": -0.653, "field along b": 1.9, "field along c": 6.72, "mean": 2.66}, "equal_relaxation_times": {"field along a": -0.64, "field along b": 4.98, "field along c": 9.79, "mean": 4.71}}}, "largest_change_of_a_component_with_finer_meshes_and_sheets_in_r²SCAN": {"equal_mean_free_paths": {"1e-10_m3_C": 0.015, "percent_of_the_largest_component": 0.2}, "equal_relaxation_times": {"1e-10_m3_C": 0.021, "percent_of_the_largest_component": 0.2}}}, "copper_calculated_likewise": {"Hall_coefficient_at_295_K_1e-10_m3_C": {"with_the_phonons'_scattering": {"r²SCAN": -0.399, "PBEsol": -0.389, "RPBE": -0.477}, "equal_mean_free_paths": {"r²SCAN": -0.357, "PBEsol": -0.358, "LAK": -0.35, "HSE06": -0.375}, "equal_relaxation_times": {"r²SCAN": -0.452, "PBEsol": -0.453, "LAK": -0.444, "HSE06": -0.472}}, "transverse_magnetoresistance_at_100_T_nm_percent": {"r²SCAN": 0.027, "PBEsol": 0.027, "LAK": 0.027, "HSE06": 0.028}}, "structure_in_r²SCAN": {"conventional_cell": {"lengths_A": [4.0125, 10.0843, 3.7679], "angles_deg": [90.0, 90.0, 90.0]}, "primitive_vectors_A": [[2.0062, -5.0421, 0.0], [2.0062, 5.0421, 0.0], [0.0, 0.0, 3.7679]], "fractional_sites": [["Sc", 0.8636, 0.1364, 0.25], ["Sc", 0.1364, 0.8636, 0.75], ["Ge", 0.5897, 0.4103, 0.25], ["Ge", 0.4103, 0.5897, 0.75]]}, "notes_on_the_results": {"doubts": ["In HSE06 the program warned of a possible lower state, with a gap or unpaired spins, though true metals can get that warning too. None was searched for.", "In r²SCAN its ρλ differs 6.8-fold between directions, so a polycrystal's Hall coefficient can lie far from this mean."]}, "run_times": ["r²SCAN relaxation of the crystal, with a search for lower electronic states, in our DFT code (4 atoms): 75 s on 32 vCPUs (AMD EPYC).", "r²SCAN Fermi sheets at 295 K, with their orbits in a magnetic field, in our DFT code (4 atoms): 97 s on 16 vCPUs (AMD EPYC).", "r²SCAN Fermi sheets at 0 K, with their orbits in a magnetic field, in our DFT code, 2 runs (4 atoms): 26 to 30 s each on 16 vCPUs (AMD EPYC, Intel Xeon).", "PBEsol Fermi sheets at 295 K, with their orbits in a magnetic field, in our DFT code (4 atoms): 46 s on 16 vCPUs (AMD EPYC).", "LAK Fermi sheets at 295 K, with their orbits in a magnetic field, in our DFT code (4 atoms): 102 s on 16 vCPUs (Intel Xeon).", "HSE06 Fermi sheets at 295 K, with their orbits in a magnetic field, in our DFT code (4 atoms): 125 s on 16 vCPUs (AMD EPYC).", "r²SCAN with spin–orbit coupling Fermi sheets at 295 K, with their orbits in a magnetic field, in our DFT code (4 atoms): 54 s on 16 vCPUs (AMD EPYC).", "r²SCAN phonons and their Hall coefficient, in our DFT code (4 atoms): 496 s on 32 vCPUs (AMD EPYC).", "PBEsol relaxation of the crystal, with a search for lower electronic states, in our DFT code (4 atoms): 82 s on 32 vCPUs (Intel Xeon).", "PBEsol phonons and their Hall coefficient, in our DFT code (4 atoms): 569 s on 32 vCPUs (Intel Xeon).", "RPBE relaxation of the crystal, with a search for lower electronic states, in our DFT code (4 atoms): 124 s on 32 vCPUs (Intel Xeon).", "RPBE phonons and their Hall coefficient, in our DFT code (4 atoms): 416 s on 32 vCPUs (AMD EPYC)."]}